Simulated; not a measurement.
{"formula": "InAlP2", "space_group": "P-4m2", "property": "elastic stiffness", "method": {"name": "r²SCAN, from the stresses under strains of about 1% with the atoms relaxed, at 0 K", "program": "dft", "known_error": "In our tests of r²SCAN on semiconductors and insulators without moments, the bulk modulus was typically 6% from the measured one (167 crystals), and the shear modulus 4%, mostly too high (57)."}, "notes": ["The constants are the independent ones, in Voigt's notation, with x along a and y in the plane of a and b.", "The first three moduli are a polycrystal's, as Hill's means of Reuss's and Voigt's bounds, and they give the sound speeds and the Debye temperature. The hydrostatic bulk modulus is a single crystal's, in the limit of zero pressure. The minimum conductivity is Cahill's estimate of what vibrations alone would carry in the same solid fully disordered, at high temperature, and isn't the crystal's.", "An elastically stable crystal can still have unstable vibrations.", "The remaining notes are on the crystal's structure and ground state.", "The gap in r²SCAN is typically 20 to 30% too narrow, by our tests."], "caution": "The crystal's structure or ground state is in some doubt; see the notes after the results.", "structure": {"cell": {"a": 4.017, "c": 5.693}, "sites": [["In", "1a", 0, 0, 0], ["Al", "1c", 0.5, 0.5, 0.5], ["P", "2g", 0, 0.5, 0.2725]], "relaxed_in": "r²SCAN", "starting_structure": "a calculated one, made by putting other elements into a structure from the Materials Project or the Crystallography Open Database and relaxing it with the learned potential PET-OMat"}, "values": {"bulk_modulus_GPa": 79.1, "shear_modulus_GPa": 41.8, "young_modulus_GPa": 107, "poisson_ratio": 0.28, "elastically_stable": true, "elastic_constants_GPa": {"C11": 145, "C12": 33.6, "C13": 60.3, "C33": 114, "C44": 54.1, "C66": 28.4}, "density_g_per_cm3": 3.68, "hydrostatic_bulk_modulus_GPa": 79.1, "bulk_modulus_bounds_GPa": [79.1, 79.1], "shear_modulus_bounds_GPa": [39.6, 43.9], "universal_anisotropy_index": 0.55, "bulk_over_shear_modulus": 1.89, "young_moduli_along_x_y_z_GPa": [113, 113, 73.5], "linear_compressibilities_along_x_y_z_per_TPa": [4.12, 4.12, 4.4], "longitudinal_sound_speed_km_per_s": 6.05, "transverse_sound_speed_km_per_s": 3.37, "mean_sound_speed_km_per_s": 3.75, "debye_temperature_K": 393, "minimum_lattice_thermal_conductivity_W_per_m_K": 0.88}, "ground_state": {"method": "r²SCAN", "program": "dft", "energy_above_hull_meV_per_atom": 14, "magnetic_order": "none"}, "notes_on_the_results": {"notes": ["The remaining notes are on the crystal's structure and ground state.", "Another structure of this formula, one from Alexandria in space group I-42d, lies 14 meV per atom below the crystal."]}, "run_times": {"this_property": ["r²SCAN relaxation in a fixed cell for the elastic constants, 4 runs (4 atoms, 245 k-points): from 12 s (3 steps) to 17 s (4 steps) on 4 vCPUs (AMD EPYC), summing to 58 s."]}}